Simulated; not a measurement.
{"material": "amorphous SiO₂/largely crystalline HfO₂ with an oxide layer of 75% Tm and 25% Po", "family": "dipole layers between amorphous silica and largely crystalline hafnia", "design": {"dopant": "Po", "codopant": "Tm", "share": 75}, "added_cations_1e14_per_cm2": {"Po": 1.81, "Tm": 5.44}, "method": "Learned potentials made this structure. NEP89 quenched the two films, and PET-MAD relaxed them, and then, with every mass set to 25 u, melted the middle of the stack at 5000 K, held it at 3200 K for 4.5 ps, cooled it to 1400 K in 9 ps and then to 100 K, and relaxed it. r²SCAN in our DFT code at 500 eV (PAW, Γ point, dipole correction) then relaxed it for up to 12 steps, towards 0.12 eV/Å. Atoms tagged 0 stayed where the potentials put them, and those tagged 2 moved as one body. The undoped stacks' and crystalline oxides' values were calculated beforehand in our DFT code, with the same PAW files. A threshold shift is the vacuum step of a blank, which is the same stack with a layer of HfO₂, less this stack's. The learned potential is poor for open 4f shells, so it melted Lu in place of Tm, and only the DFT relaxation tells the two apart. There Tm is trivalent, with its 4f electrons held in the core, so their levels are left out of the gap.", "check_against_measurements": "This method missed its check: for six elements, differences between mean shifts were 0.32 V off, where 0.25 was allowed and predicting no change gives 0.44. That supports a large change's direction, and not its size. The other quantities are unchecked. No measured shift was compared for Po. No measured shift was compared for Tm.", "limits": "There is no silicon channel, gate metal or fixed charge, and the layer was put at the interface by hand. The potentials have no explicit long-range electrostatics. PET-MAD's energies favour large dipoles more than r²SCAN's do, so it probably exaggerates differences between layers. The slab's free faces can set its gap. The melt's height is fixed by an assumed volume for each oxide, which the added thickness mostly repeats.", "note": "This is one small glass. Its step scatters from glass to glass by 0.6 to 1.2 V, depending on the layer, so only the mean of many is a prediction. A state's shares are as our DFT code divides it among the atoms, and another division would give other shares.", "caution": "Some of these results are doubtful; see the notes after them.", "zero_of_the_shifts": "The blank only adds HfO₂ to HfO₂, which should shift nothing, yet its vacuum step lies 0.26 ± 0.05 V from that of the stack with no layer, for an unknown cause. So the zero of these shifts is unsure by about that much, and those from the blank were mostly more negative than the measured ones.", "threshold_shift_of_all_cells_V": {"mean": -0.529, "standard_error": 0.073, "cells": 125, "mean_from_the_stack_with_no_layer": -0.262}, "r2SCAN": {"vacuum_step_hafnia_less_silica_eV": -1.699, "slab_gap_eV": 2.748, "highest_filled_state_shares": {"O": 0.93, "Si": 0.0, "Hf": 0.01, "Tm": 0.06, "Po": 0.0}, "lowest_empty_state_shares": {"O": 0.46, "Si": 0.03, "Hf": 0.01, "Tm": 0.01, "Po": 0.5}, "threshold_shift_V": 0.091, "largest_force_left_eV_per_angstrom": 0.564, "dopants": {"Po": {"effective_coordination_number": 3.2, "oxygen_bond_angstrom": 2.035, "share_of_its_oxygens_on_Si": 0.57, "share_of_its_oxygens_on_Hf": 0.57}, "Tm": {"effective_coordination_number": 4.95, "oxygen_bond_angstrom": 2.197, "share_of_its_oxygens_on_Si": 0.31, "share_of_its_oxygens_on_Hf": 0.65}}, "Si_O_Si_bridges": 39, "oxygens_on_one_Si": 18, "O_O_bonds": 0}, "structure_from_the_learned_potentials": {"cell_angstrom": [10.5, 10.5, 29.0], "elements": "O O O Si O Si O Si O O O Si Si O Si O Si O O Si O O O Si Si O O O Si Si O Si O Si O Si O Si O Si O O Si O Si O O O O Si O O O O O O O O O O Si O Si O Si O O O O O Si O Hf Hf O Hf O O O O O O Hf O Hf Hf O Hf O Hf O O O O O Hf Hf Hf O O Hf O Hf O O O O Hf Hf O O O Hf O O O Hf O O Hf O O O Hf O O O O O O Hf O Hf O O O Hf O O Hf O O Hf O O Tm O Tm O O O Tm O Po O O Tm Tm Po Tm O O O O O", "tags": "111010011010001111101001000000111001010101100100101101010011110010001110222112122122121111221112111212121121212122121122212221212111212212121221111111111111111111111", "positions_angstrom": [[2.408, 5.886, 9.771], [4.771, 1.409, 13.625], [4.739, 0.46, 9.822], [3.048, 6.274, 8.392], [3.1, 8.905, 15.46], [3.704, 4.766, 5.927], [3.866, 1.414, 7.438], [4.599, 9.175, 15.876], [2.726, 1.192, 11.51], [5.513, 8.206, 5.313], [6.764, 8.08, 12.789], [8.765, 9.824, 6.245], [5.03, 0.634, 8.254], [2.208, 0.648, 5.489], [3.478, 0.022, 10.774], [1.517, 2.078, 18.098], [5.635, 7.119, 8.963], [8.6, 8.749, 11.177], [8.44, 1.424, 9.791], [8.962, 6.721, 6.436], [7.8, 6.241, 11.284], [8.94, 5.704, 7.716], [10.147, 10.12, 5.401], [10.06, 9.406, 11.414], [7.987, 1.631, 8.232], [7.657, 6.452, 5.466], [0.04, 3.918, 8.873], [5.44, 9.821, 7.363], [5.764, 9.775, 5.756], [8.961, 4.293, 8.513], [4.224, 9.578, 11.921], [7.366, 7.79, 11.3], [0.94, 1.459, 9.296], [3.611, 1.467, 5.837], [2.461, 5.691, 5.324], [3.614, 5.57, 13.641], [8.666, 0.412, 7.435], [9.53, 9.007, 16.716], [1.766, 6.825, 7.571], [1.135, 10.322, 9.054], [6.324, 6.992, 7.51], [7.974, 4.261, 9.788], [1.947, 5.23, 11.12], [6.371, 1.542, 8.305], [6.106, 6.777, 5.904], [9.78, 5.888, 18.294], [8.414, 3.063, 7.583], [5.112, 5.533, 5.501], [2.532, 9.798, 9.685], [1.471, 6.856, 5.962], [6.352, 8.111, 10.047], [0.021, 9.521, 9.863], [4.819, 0.511, 5.161], [6.237, 4.25, 11.919], [8.879, 8.308, 6.841], [5.075, 6.194, 13.927], [3.632, 4.993, 7.548], [3.628, 3.132, 5.515], [0.487, 8.631, 12.439], [1.848, 3.62, 10.817], [8.79, 1.615, 11.372], [3.011, 5.844, 12.166], [1.202, 9.896, 5.907], [1.726, 8.403, 5.428], [6.85, 5.012, 10.698], [1.096, 9.805, 7.512], [4.09, 7.516, 8.591], [7.354, 10.024, 5.428], [2.542, 6.121, 14.737], [5.726, 5.665, 9.7], [0.61, 2.882, 10.021], [10.402, 6.494, 5.695], [4.022, 9.334, 23.405], [9.278, 9.329, 23.417], [5.168, 0.581, 23.839], [2.592, 9.276, 19.676], [7.846, 5.839, 14.923], [0.242, 2.329, 22.021], [10.382, 4.408, 16.28], [5.494, 5.832, 22.02], [5.164, 4.083, 23.834], [3.642, 3.952, 13.787], [4.018, 5.83, 23.405], [8.024, 2.329, 21.834], [5.467, 0.779, 18.492], [1.36, 0.581, 22.303], [8.241, 8.212, 16.057], [1.819, 4.364, 15.619], [9.209, 0.566, 19.96], [8.259, 5.639, 19.68], [0.245, 9.33, 22.022], [8.02, 5.832, 21.834], [1.42, 0.584, 20.214], [9.472, 4.039, 20.011], [1.746, 4.004, 20.05], [1.354, 7.579, 22.299], [6.554, 7.286, 14.656], [2.782, 2.168, 19.665], [7.129, 7.504, 20.08], [2.728, 0.585, 23.778], [0.079, 0.588, 18.479], [10.422, 7.575, 23.832], [0.292, 4.02, 18.378], [5.164, 7.581, 23.836], [3.944, 0.392, 19.746], [0.173, 7.932, 16.213], [7.982, 0.581, 23.796], [5.751, 7.323, 18.387], [4.019, 2.33, 23.407], [6.73, 0.648, 20.221], [2.767, 5.827, 21.816], [9.572, 2.368, 18.181], [1.356, 4.079, 22.3], [2.773, 9.341, 21.818], [1.554, 7.607, 20.185], [5.5, 9.334, 22.026], [8.185, 2.378, 19.702], [6.929, 4.106, 20.075], [2.725, 4.082, 23.774], [9.276, 2.326, 23.417], [0.239, 5.828, 22.017], [6.446, 9.399, 18.377], [7.979, 7.581, 23.791], [6.61, 4.081, 22.316], [10.421, 4.077, 23.835], [4.724, 5.622, 18.655], [2.772, 2.328, 21.816], [7.554, 1.843, 12.382], [2.725, 7.583, 23.768], [1.605, 0.128, 14.282], [7.914, 9.479, 19.734], [0.866, 3.738, 13.727], [9.274, 5.827, 23.416], [6.921, 2.129, 18.137], [7.978, 4.08, 23.79], [8.028, 9.338, 21.835], [9.366, 6.228, 16.188], [10.426, 0.578, 23.838], [10.378, 6.323, 14.328], [6.614, 0.582, 22.32], [5.886, 3.782, 15.728], [5.498, 2.331, 22.027], [6.609, 7.582, 22.317], [2.409, 2.497, 15.579], [7.228, 5.879, 17.911], [5.736, 3.358, 13.769], [2.031, 4.944, 17.587], [2.798, 5.95, 19.448], [9.97, 2.817, 11.252], [0.433, 5.704, 11.536], [9.718, 0.408, 11.939], [2.306, 1.943, 13.392], [5.351, 7.785, 16.407], [5.889, 10.454, 12.806], [4.351, 2.586, 18.524], [5.676, 9.374, 14.634], [1.35, 8.322, 14.307], [5.841, 4.01, 17.71], [9.833, 4.865, 13.013], [2.252, 0.475, 16.21], [10.065, 0.022, 16.511], [4.005, 7.991, 19.137], [4.506, 0.018, 16.8], [1.691, 9.829, 17.996], [9.357, 9.039, 18.374]]}, "structure_after_r2SCAN": {"cell_angstrom": [10.5, 10.5, 29.0], "elements": "O O O Si O Si O Si O O O Si Si O Si O Si O O Si O O O Si Si O O O Si Si O Si O Si O Si O Si O Si O O Si O Si O O O O Si O O O O O O O O O O Si O Si O Si O O O O O Si O Hf Hf O Hf O O O O O O Hf O Hf Hf O Hf O Hf O O O O O Hf Hf Hf O O Hf O Hf O O O O Hf Hf O O O Hf O O O Hf O O Hf O O O Hf O O O O O O Hf O Hf O O O Hf O O Hf O O Hf O O Tm O Tm O O O Tm O Po O O Tm Tm Po Tm O O O O O", "tags": "111010011010001111101001000000111001010101100100101101010011110010001110222112122122121111221112111212121121212122121122212221212111212212121221111111111111111111111", "positions_angstrom": [[2.429, 5.899, 9.788], [4.729, 1.265, 13.541], [4.747, 0.404, 9.823], [3.048, 6.274, 8.392], [2.937, 8.723, 15.383], [3.704, 4.766, 5.927], [3.866, 1.414, 7.438], [4.447, 8.992, 15.724], [2.666, 1.06, 11.439], [5.513, 8.206, 5.313], [6.865, 8.119, 12.766], [8.765, 9.824, 6.245], [5.03, 0.634, 8.254], [2.208, 0.648, 5.489], [3.456, -0.082, 10.709], [1.183, 1.889, 17.891], [5.62, 7.086, 8.945], [8.744, 8.338, 10.968], [8.393, 1.419, 9.803], [8.962, 6.721, 6.436], [7.572, 6.041, 11.432], [8.94, 5.704, 7.716], [10.147, 10.12, 5.401], [10.006, 9.296, 11.346], [7.987, 1.631, 8.232], [7.657, 6.452, 5.466], [0.04, 3.918, 8.873], [5.44, 9.821, 7.363], [5.764, 9.775, 5.756], [8.961, 4.293, 8.513], [4.17, 9.428, 11.842], [7.365, 7.634, 11.282], [1.006, 1.474, 9.193], [3.611, 1.467, 5.837], [2.461, 5.691, 5.324], [3.601, 5.358, 13.568], [8.666, 0.412, 7.435], [9.195, 8.774, 16.626], [1.766, 6.825, 7.571], [1.16, 10.336, 9.024], [6.324, 6.992, 7.51], [7.994, 4.242, 9.798], [1.878, 5.207, 11.085], [6.371, 1.542, 8.305], [6.106, 6.777, 5.904], [9.396, 5.658, 18.104], [8.414, 3.063, 7.583], [5.112, 5.533, 5.501], [2.542, 9.717, 9.594], [1.471, 6.856, 5.962], [6.323, 8.028, 10.078], [0.016, 9.623, 9.852], [4.819, 0.511, 5.161], [5.962, 3.995, 11.653], [8.879, 8.308, 6.841], [5.026, 6.109, 13.713], [3.632, 4.993, 7.548], [3.628, 3.132, 5.515], [0.491, 8.589, 12.372], [1.869, 3.594, 10.772], [8.754, 1.573, 11.383], [2.776, 5.858, 12.249], [1.202, 9.896, 5.907], [1.726, 8.403, 5.428], [6.721, 4.874, 10.615], [1.096, 9.805, 7.512], [4.09, 7.516, 8.591], [7.354, 10.024, 5.428], [2.639, 5.791, 14.829], [5.694, 5.595, 9.578], [0.643, 2.848, 9.975], [10.402, 6.494, 5.695], [3.646, 9.12, 23.249], [8.902, 9.115, 23.261], [4.792, 0.367, 23.683], [2.201, 9.081, 19.497], [7.78, 5.649, 14.668], [-0.134, 2.115, 21.865], [10.122, 4.156, 16.124], [5.118, 5.619, 21.864], [4.788, 3.87, 23.678], [3.739, 3.756, 13.421], [3.642, 5.616, 23.248], [7.648, 2.115, 21.678], [5.15, 0.574, 18.403], [0.984, 0.367, 22.147], [7.948, 7.955, 15.948], [1.622, 4.234, 15.585], [8.854, 0.359, 19.745], [7.863, 5.435, 19.525], [-0.131, 9.116, 21.866], [7.644, 5.618, 21.678], [1.039, 0.391, 20.038], [9.099, 3.847, 19.865], [1.367, 3.778, 19.908], [0.978, 7.366, 22.143], [6.473, 7.128, 14.539], [2.411, 1.957, 19.513], [6.739, 7.289, 19.945], [2.352, 0.372, 23.622], [-0.285, 0.417, 18.255], [10.046, 7.361, 23.676], [-0.075, 3.833, 18.248], [4.788, 7.367, 23.68], [3.569, 0.179, 19.585], [-0.104, 7.782, 16.084], [7.606, 0.367, 23.64], [5.392, 7.118, 18.244], [3.643, 2.116, 23.251], [6.391, 0.44, 20.083], [2.391, 5.613, 21.66], [9.219, 2.194, 18.021], [0.98, 3.865, 22.144], [2.397, 9.128, 21.661], [1.166, 7.424, 20.03], [5.124, 9.12, 21.87], [7.837, 2.177, 19.551], [6.552, 3.895, 19.924], [2.349, 3.868, 23.617], [8.9, 2.112, 23.261], [-0.137, 5.614, 21.861], [6.127, 9.194, 18.253], [7.603, 7.367, 23.634], [6.234, 3.867, 22.16], [10.045, 3.864, 23.679], [4.346, 5.431, 18.516], [2.396, 2.114, 21.66], [7.629, 2.004, 12.457], [2.349, 7.369, 23.612], [1.556, 0.133, 14.293], [7.591, 9.252, 19.587], [0.859, 3.586, 13.635], [8.898, 5.613, 23.26], [6.568, 1.939, 18.001], [7.602, 3.866, 23.634], [7.652, 9.124, 21.678], [9.222, 6.001, 15.999], [10.05, 0.364, 23.681], [10.428, 6.071, 14.25], [6.238, 0.368, 22.164], [5.744, 3.718, 15.576], [5.122, 2.117, 21.87], [6.233, 7.368, 22.161], [2.482, 2.495, 15.529], [6.822, 5.672, 17.804], [5.857, 3.163, 13.6], [1.649, 4.835, 17.53], [2.445, 5.772, 19.332], [10.056, 2.644, 11.242], [0.306, 5.569, 11.418], [9.393, 0.187, 11.961], [2.41, 1.91, 13.314], [5.178, 7.607, 16.25], [5.783, 10.281, 12.713], [3.979, 2.354, 18.367], [5.502, 9.212, 14.477], [1.209, 8.246, 14.271], [5.482, 3.818, 17.563], [9.83, 4.661, 12.921], [2.229, 0.471, 16.191], [9.535, -0.175, 16.387], [3.622, 7.822, 18.942], [4.374, -0.141, 16.619], [1.363, 9.687, 17.786], [9.045, 8.732, 18.276]]}, "notes_on_the_results": {"known_limit": "Where our DFT code holds a lanthanide's 4f shell in the core, it uses pslibrary's PAW files with an added f projector. That projector was set by agreement with VASP, so a repeat in VASP isn't wholly independent. "}, "run_times": ["melt and quench of 2 cells with the learned potential PET-MAD, 64 runs (165 atoms): 2,279 to 7,648 s each on 4 vCPUs (AMD EPYC, Intel Xeon).", "r²SCAN relaxation in our DFT code, 127 runs (165 atoms): 363 to 1,879 s each on 16 vCPUs (AMD EPYC, Intel Xeon).", "HSE06 single point in our DFT code, 4 runs (165 atoms): 775 to 1,304 s each on 16 vCPUs (AMD EPYC, Intel Xeon)."]}